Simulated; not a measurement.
{"film": "amorphous In–Ga–Zn oxide (In:Ga:Zn = 5:1:6)", "defect": "an oxygen vacancy", "method": "Plane-wave PAW DFT in VASP 6.6.1, with the potentials In_d, Ga_d_GW, Zn, O and H, at 450 eV, in a periodic amorphous cell of about 72 metal atoms, made self-consistent at the one k-point (¼, ¼, ¼). Each run begins with a rough one in PBEsol, which in a charged cell gives a BRMIX warning, as it starts from neutral atoms. Every run is a single point at a structure that r²SCAN relaxed in our DFT code, in a cell that a learned potential had quenched. A defect's structure is a minimum from a search about one site. It needn't be the lowest there, nor its charge the stable one. The cell has one defect for about 100 O, and a uniform background cancels any charge. Its O are matched to the perfect film's by the least movement, which also names any vacant site, and a distance from the defect is from the nearest of that site and its H. r²SCAN and LAK are meta-GGAs, and HSE06 is a screened hybrid. A shift is a core electron's binding energy, as XPS sees it, less its element's mean in the perfect cell. An initial-state shift has no hole, and is that of the depth of r²SCAN's 1s level, for the metals too. A shift with the hole comes from the cost in total energy of taking an electron from one atom's O 1s, In 3d, Ga 2p or Zn 2p shell and out of the cell, while the valence electrons relax, without spin, and the atoms and the other core electrons are held. That cost less the 1s level's depth is set against its mean over eight O, or two atoms of that metal, drawn at random from the perfect cell, and the difference is added to the initial-state shift. A defect's cell is aligned with the perfect one on the levels of the half of the atoms that lie furthest from the defect. The atoms described are any hydroxyl's O, the nearest metal to any H on metal and, where electrons are trapped, the nearby metal or pair of metals whose spheres gain most s electrons in r²SCAN. Beside an H, those must also match the metals that hold the electrons in our DFT code. If that leaves no O or no metal, the most changed one is added, which is that within 4 Å whose 1s level the defect moves most, up or down. In, Ga and Zn count as bonded to O within 2.65, 2.35 and 2.5 Å, and to H within 2.45, 2.2 and 2.25, and H to O within 1.3.", "film's_making": "The film is modelled by 7 cubic, periodic and stoichiometric cells of 162 atoms, with no surface and no hydrogen of their own. A learned potential cooled each from a melt, at 10 K/ps from 1,900 to 700 K, at no pressure. 1 more of this film's cells was dropped for beginning to crystallise. r²SCAN relaxed the cells to zero pressure, though a cube keeps a shear stress of about 1 GPa, and aged them: it put a vacancy (neutral, and +2) or a proton at each O, or a hydride beside each metal atom, relaxed, undid that and relaxed again, and kept any form that was over 0.04 eV lower with no O–O or metal–metal bond. A wider search can still find lower ones. A sputtered or ALD film isn't made so, and its structure may differ.", "known_errors": "An initial-state shift can have the wrong sign beside a defect: in our first 450 or so defects, r²SCAN's hole added 0.4 to 1.0 eV at a hydroxyl, and took 0.3 to 1.0 eV from a metal with trapped electrons, 0.2 ± 0.1 from a hydride's metal and 0.1 ± 0.2 from an O beside a vacancy. Beside a charged defect that was alone, with no free carriers, the shifts would be roughly 0.2 eV higher for each positive charge and lower for each negative one, which can be 100% of them, and that isn't added. The few drawn atoms leave the zero of the shifts with a hole unsure by about 0.04 eV, or 8% of a shift of 0.5 eV. In five defects' cells, a cutoff of 600 eV or four k-points moved r²SCAN's shifts by at most 0.01 eV, or 2% of their mean size. Between gases, such shifts were within about 5% of those of PySCF with all electrons, though each metal had only two or three gases. No larger cell was tried, and no second code has repeated a film.", "lab_check": "Against hydroxyls' measured O 1s shifts in eight crystalline hydroxides and oxyhydroxides, r²SCAN's were 14% (0.16 eV) off on average, mostly too small, which passes our bar of 25%. LAK's and HSE06's were 12% off. In amorphous InGaZnO₄, ZnGa₂O₄ and ZnAl₂O₄, seven separations of O 1s from a metal's line, less the same in that metal's own oxide, were 92% (0.23 eV) off in r²SCAN, which misses that bar, though the sources themselves scatter by 0.1 to 0.3 eV. The shifts of metal–metal bonds in GaSe and InSe had the right sign and were 33% too small, but are too few for a test. No shift at a vacancy or a hydride was checked.", "series": "XPS shifts: oxygen vacancies in amorphous In–Ga–Zn oxide (In:Ga:Zn = 5:1:6)", "cell": {"name": "cell 3, site 73", "atoms_with_no_defect": "In30 Ga6 Zn36 O90", "side_Å": 12.78, "film's_density_g/cm³": 6.14}, "charge": "0", "metals_about_the_vacant_site_in_the_perfect_film": "InGaZn", "atoms_within_4_Å_of_the_defect_or_described_below,_by_their_numbers_in_this_cell,_xyz_in_Å": "the vacant site: 0.00 0.00 0.00; Zn 60: 0.16 1.24 0.88; Ga 33: 1.49 -0.78 0.44; O 154: -0.44 -1.07 -1.95; O 111: -0.43 2.33 -0.90; In 22: -1.21 0.84 -2.28; O 94: 0.87 -2.59 0.71; O 125: -1.19 1.71 2.23; O 126: 1.78 2.29 1.10; O 149: -2.24 -2.14 0.39; O 101: 2.98 -0.89 -0.78; Zn 57: -0.78 -2.67 1.61; O 104: 0.82 1.02 -3.07; Zn 52: -1.84 -2.33 -1.56; O 153: 2.73 -0.45 1.90; In 3: 1.54 2.59 -1.68; In 26: -3.59 -0.61 0.85; Zn 55: 0.62 -3.58 -1.02; In 13: 1.15 -1.08 -3.50", "about_this_form": ["In r²SCAN this form's highest filled level lies over the conduction edge or within 0.3 eV of it, so in a larger cell the band may take its electrons.", "The perfect film here is a lower form of the cell, to which the search for this defect led, though the drawn atoms are the first form's."], "atoms": [{"line": "O 1s of atom 126", "is": "the most changed O within 4 Å", "neighbours_(and_how_many_O_each_metal_has)": "Zn at 1.94 Å (3 O), In at 2.09 Å (6 O), In at 2.16 Å (6 O)", "from_the_defect_Å": 3.1, "in_the_perfect_film": "Zn at 1.91 Å (4 O), In at 2.12 Å (6 O), In at 2.22 Å (6 O), In at 2.51 Å (6 O)", "moved_from_there_Å": 0.22, "initial-state_shift_in_r²SCAN_eV": -1.03, "of_which_the_change_from_the_perfect_film_eV": -0.55, "shift_with_the_hole_eV": {"r²SCAN": -1.26, "LAK": -1.3, "HSE06": -1.34}}, {"line": "Ga 2p of atom 33", "is": "a metal with a share of the trapped electrons", "neighbours": "O at 1.92, 1.93 and 1.94 Å; nearest metal Zn at 2.46 Å", "from_the_defect_Å": 1.74, "in_the_perfect_film": "O at 1.83, 1.87, 1.87 and 1.90 Å; nearest metal In at 3.06 Å", "moved_from_there_Å": 0.21, "s_electrons_gained_in_r²SCAN": 0.12, "initial-state_shift_in_r²SCAN_eV": -0.15, "of_which_the_change_from_the_perfect_film_eV": -0.03, "shift_with_the_hole_eV": {"r²SCAN": -0.9, "LAK": -0.97, "HSE06": -1.03}}], "other_atoms_within_4_Å": {"columns": "the atom (and its neighbours), its distance from the defect in Å, its initial-state shift in r²SCAN, and the change in that from the perfect film, in eV", "rows": ["Zn 60 (3 O, was 4 O) 1.53 0.38 0.42", "O 154 (In2Zn, was In2Zn2) 2.27 -0.54 -0.05", "O 111 (In3Zn) 2.53 0.49 -0.18", "In 22 (5 O) 2.71 0.28 -0.07", "O 94 (InGaZn2) 2.82 0.27 0.04", "O 125 (In2Zn2) 3.06 0.11 -0.06", "O 149 (InZn3) 3.13 0.19 -0.03", "O 101 (In3Ga, was In2Ga) 3.21 -0.27 -0.15", "Zn 57 (3 O, was 4 O) 3.22 0.64 0.21", "O 104 (In3Zn) 3.33 -0.17 -0.24", "Zn 52 (4 O) 3.35 -0.17 -0.29", "O 153 (In2GaZn) 3.35 -0.28 -0.40", "In 3 (5 O, was 6 O) 3.45 -0.15 -0.17", "In 26 (5 O) 3.74 -0.08 -0.12", "Zn 55 (4 O, was 5 O) 3.77 0.07 0.12", "In 13 (6 O) 3.84 0.07 -0.25"]}, "initial-state_shifts_in_r²SCAN_of_the_cell's_89_O": {"mean_change_from_the_perfect_film_of_the_9_within_4_Å_eV": -0.18, "greatest_eV": {"here": 0.89, "at_the_same_sites_in_the_perfect_film": 0.92}, "number_over_+0.8_eV": {"here": 2, "at_the_same_sites_in_the_perfect_film": 2}}, "mean_seconds_for_one_hole_on_16_vCPUs,_with_the_last_two_starting_from_r²SCAN's_orbitals": {"the start in PBEsol": 174, "r²SCAN": 290, "LAK": 324, "HSE06": 1738}, "run_times": ["r²SCAN ground state, with core levels and field gradients, in VASP, 2 runs (161 to 162 atoms): 526 to 805 s each on 16 vCPUs (AMD EPYC, Intel Xeon).", "single points with a core hole in r²SCAN, then LAK, then HSE06, in VASP, 2 runs (161 atoms): 2,523 to 2,532 s each on 16 vCPUs (Intel Xeon).", "LAK ground state, with core levels and field gradients, in VASP (161 atoms): 717 s on 16 vCPUs (AMD EPYC).", "HSE06 ground state, with core levels and field gradients, in VASP (161 atoms): 2,890 s on 16 vCPUs (Intel Xeon)."]}